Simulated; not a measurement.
{"formula": "TlIn5Br6", "space_group": "C2/m", "property": "effective masses", "method": {"name": "r²SCAN+rVV10 without spin–orbit coupling or phonons, as the bare bands' conductivity masses, averaged over each edge's carriers at 300 K", "program": "The DFT code and BoltzTraP2 26.3.1", "known_error": "In our tests against HSE06 with spin–orbit coupling, r²SCAN's mean masses were 8% off for the electrons of 12 semiconductors and 13% off for the holes of nine, which were mostly too light."}, "notes": ["A carrier's mass is the harmonic mean over directions.", "The distance to the next band is the least at one k-point, among the states within 0.1 eV of the edge.", "Spin–orbit coupling on its heavy atoms can change the masses markedly.", "Coordinates of k are in the reciprocal axes of the conventional cell.", "The remaining notes are on the crystal's structure and ground state.", "Without spin–orbit coupling, the gap in r²SCAN+rVV10 of a halide of Tl or Pb is typically about 10% too narrow."], "structure": {"cell": {"a": 8.036, "b": 13.907, "c": 8.038, "beta": 109.44}, "sites": [["Tl", "2a", 0, 0, 0], ["In", "2d", 0, 0.5, 0.5], ["In", "4g", 0, 0.3328, 0], ["In", "4h", 0, 0.1655, 0.5], ["Br", "4i", 0.2528, 0, 0.7512], ["Br", "8j", 0.2482, 0.3325, 0.7482]], "relaxed_in": "r²SCAN+rVV10", "starting_structure": "a calculated one from the Alexandria database"}, "values": {"electron_mass_mₑ": 0.29, "electron_density_of_states_mass_mₑ": 0.7, "effective_density_of_conduction_states_at_300_K_per_cm3": 1.5e+19, "conduction_bottom_at": "zone-boundary point k = (0.5, 0.5, −0.5)", "distance_to_the_next_conduction_band_eV": 0.97, "hole_mass_mₑ": 0.32, "hole_masses_by_direction_mₑ": {"at 13° from c": 0.31, "at 13° from the normal to the bc plane": 0.32, "along b": 0.33}, "hole_density_of_states_mass_mₑ": 0.68, "effective_density_of_valence_states_at_300_K_per_cm3": 1.4e+19, "valence_top_at": "Γ", "distance_to_the_next_valence_band_eV": 0.68}, "ground_state": {"method": "r²SCAN+rVV10", "program": "dft", "energy_above_hull_meV_per_atom": 69, "magnetic_order": "none"}, "notes_on_the_results": {"notes": ["The conduction band comes within 0.02 eV of its bottom at Γ too."]}, "run_times": {"this_property": ["r²SCAN+rVV10 single point with band energies, 6 runs (12 atoms, 3×3×3 k-mesh): from 13 s (bands at 39 k-points) to 35 s (bands at 320 k-points) on 16 vCPUs (Intel Xeon), summing to 2.2 min.", "BoltzTraP2, band interpolation and Boltzmann transport (12 atoms, 2 bands, 722 irreducible k-points): 18 s on 4 vCPUs (Intel Xeon).", "Together these used 36 vCPU-minutes."]}}